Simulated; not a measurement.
{"formula": "La2Rh5C3", "space_group": "P4/mbm", "property": "electric field gradients and quadrupole couplings", "method": {"name": "r²SCAN", "program": "dft", "known_error": "In our tests on 74 crystals, 83 quadrupole couplings of various elements lay typically 10% from the measured ones, and within 25% four times in five, though small ones can be far off."}, "notes": ["The gradients are for atoms at rest. Vzz is the tensor's principal value of largest size. A coupling is the size of eQVzz/h, for the isotope's tabulated quadrupole moment Q (Stone, IAEA, INDC(NDS)-0833, 2021). A site's number counts its element's sites in the structure's order."], "values": {"sites": {"La": {"Vzz_1e21_V_per_m2": 3.6, "asymmetry": 0.54, "Vzz_axis": "at right angles to c", "isotope": "139La", "quadrupole_coupling_size_MHz": 17.9, "highest_NQR_line_MHz": 3.73}, "Rh1": {"Vzz_1e21_V_per_m2": 3.86, "asymmetry": 0.0}, "Rh2": {"Vzz_1e21_V_per_m2": -11.1, "asymmetry": 0.39}, "C1": {"Vzz_1e21_V_per_m2": 1.05, "asymmetry": 0.0}, "C2": {"Vzz_1e21_V_per_m2": -3.25, "asymmetry": 0.21}}}, "structure": {"cell": {"a": 8.838, "c": 4.076}, "sites": [["La", "4g", 0.1625, 0.6625, 0], ["Rh", "2a", 0, 0, 0], ["Rh", "8j", 0.0757, 0.2158, 0.5], ["C", "2b", 0, 0, 0.5], ["C", "4h", 0.4465, 0.9465, 0.5]], "relaxed_in": "r²SCAN", "starting_structure": "a guess, made by putting other elements into another crystal's structure, and relaxing or resizing it with learned potentials"}, "ground_state": {"method": "r²SCAN", "program": "dft", "energy_above_hull_meV_per_atom": 0, "magnetic_order": "none"}, "notes_on_the_results": {"notes": ["At Rh1, Rh2, C1 and C2, a coarser mesh of k-points may change the gradient by up to a quarter, or by 0.04 × 10²¹ V/m² where it is small."]}, "run_times": {"this_property": ["r²SCAN single point with electric field gradients, 2 runs (20 atoms): 18 s (256 k-points) and 19 s (550 k-points) on 16 vCPUs (Intel Xeon)."]}}